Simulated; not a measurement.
{"formula": "GeV2S4", "space_group": "C2/m", "property": "magnetic ordering temperature, exchange couplings and magnons", "method": {"name": "r²SCAN linear response, with a classical Monte Carlo", "program": "The DFT code and UppASD 6.0.2"}, "notes": ["These values belong to the calculated collinear order, which may well not be the real one, and another order would have others.", "The spins are turned slightly, with all the electrons free to relax, and the energy is mapped on E = −Σ J e·e over pairs of unit vectors, so a positive J favours parallel spins.", "The response is on a k-mesh of 420 points, with 152 empty bands and a smearing of 0.1 eV.", "The model leaves out anisotropy, which can hold a collinear order against a small gain.", "The Curie–Weiss temperature is much rougher than an ordering temperature, and can have the wrong sign where couplings compete.", "A coupling's neighbours are the number of such pairs that an atom of its first site has, on average.", "The remaining notes are on the crystal's structure and ground state.", "Without a U, r²SCAN can turn an insulating sulfide or selenide with moments into a metal, as r²SCAN did GaV₄S₈ in our tests, though most such metals had no gap in HSE06 either.", "r²SCAN can give a metal moments that are too large, or that the real one lacks, and can choose the wrong order."], "caution": "Some of these results are doubtful; see the notes after them.", "values": {"neel_temperature_K": null, "mean_field_temperature_K": null, "curie_weiss_temperature_K": 153, "model_keeps_the_order": false, "magnon_bandwidth_meV": null, "mean_spins_with_what_they_induce_μB": {"V": 1.84}, "chief_couplings": [{"pair": "V–V", "distance_Å": 3.11, "neighbours": 1, "spins": "parallel", "J_meV": 93.6}, {"pair": "V–V", "distance_Å": 3.11, "neighbours": 1, "spins": "opposed", "J_meV": -53.2}, {"pair": "V–V", "distance_Å": 3.45, "neighbours": 2, "spins": "opposed", "J_meV": -8.3}, {"pair": "V–V", "distance_Å": 3.84, "neighbours": 1, "spins": "parallel", "J_meV": 7.7}, {"pair": "V–V", "distance_Å": 3.84, "neighbours": 1, "spins": "opposed", "J_meV": 5.0}, {"pair": "V–V", "distance_Å": 5.79, "neighbours": 1, "spins": "parallel", "J_meV": 4.4}, {"pair": "V–V", "distance_Å": 5.79, "neighbours": 1, "spins": "opposed", "J_meV": 1.7}, {"pair": "V–V", "distance_Å": 6.57, "neighbours": 1, "spins": "opposed", "J_meV": -5.3}]}, "structure": {"cell": {"a": 13.413, "b": 3.454, "c": 5.974, "beta": 112.6}, "sites": [["Ge", "2a", 0, 0, 0], ["V", "4i", 0.263, 0, 0.2967], ["S", "4i", 0.1276, 0, 0.4623], ["S", "4i", 0.3518, 0, 1.0023]], "relaxed_in": "r²SCAN", "starting_structure": "a calculated one from the Alexandria database"}, "ground_state": {"method": "r²SCAN", "program": "dft", "energy_above_hull_meV_per_atom": 92, "magnetic_order": "antiferromagnetic", "kind_of_order_is_decided_in_this_method": false}, "notes_on_the_results": {"notes": ["With all its spins parallel, the crystal lies 2.0 meV per spin above this order in r²SCAN, which is far more than in the model. So its spins don't follow the model, and none of these values can be relied on.", "In this calculation it is a metal.", "All of one atom's couplings add up to: V +176 meV. In such a sum each counts as positive where it favours this order. The model fades them out between 7 and 14 Å, and each sum is of the faded ones, though the chief couplings are given whole. Pairs that the crystal's symmetry relates have different couplings in this order, which no Heisenberg model on a rigid lattice would give. One cause may be that the order strains the cell, so that the pairs' lengths differ from those listed by up to 0.12 Å. The couplings are therefore averaged for all but the magnons, and then add up to: V +22.2 meV. In the model, parallel spins lie 8.7 meV per spin below this order, with the structure held.", "Cooled in UppASD, the model ends in another collinear order, 14 meV per spin below this order. That gain is 56.5% of the cooled state's energy. In that state the V–V pairs at 3.11 Å that are opposed in this order have a mean cosine of +1.00, and the V–V pairs at 3.45 Å that are opposed in this order have a mean cosine of +1.00.", "In a classical Monte Carlo (UppASD) the cooled state orders at 123 K, against 197 K in mean field. Since that state isn't the collinear order that was calculated, neither of its temperatures is given as a value. Couplings from small turns may not hold so far from the calculated order, so they suggest only that turning some spins would lower it.", "The remaining notes are on the crystal's structure and ground state.", "The magnetic order is undecided, since the lowest states are too close to rank with confidence.", "A non-collinear magnetic order, of which none was calculated, is likely to be lower.", "In its magnetic order, a distortion strains the crystal by up to 0.9% and shifts atoms by up to 0.05 Å, which is averaged out in the structure that is given."]}, "run_times": {"this_property": ["r²SCAN single point (14 atoms, 64 k-points, spin-polarised, light settings): 10 s on 16 vCPUs (Intel Xeon).", "r²SCAN single point with exchange couplings (14 atoms, 420 k-points, spin-polarised): 3.3 h on 16 vCPUs (Intel Xeon).", "UppASD, classical Heisenberg Monte Carlo temperature scan with the model's ground state and spin waves (4 spins and 372 couplings per cell, supercells of some thousands of spins): 29 s on 16 vCPUs (AMD EPYC).", "Together these used 53 vCPU-hours."]}}